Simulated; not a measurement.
{"formula": "TaVIr2", "space_group": "P4/mmm", "property": "magnetocrystalline anisotropy and orbital moments", "method": {"name": "r²SCAN with spin–orbit coupling, in the projected form, by second variation, summed by tetrahedra", "program": "dft", "known_error": "On 20 ferromagnetic metals in our tests, given their measured structures and orders, it had the measured easy direction for 16 and the anisotropy constant within a factor of two for 10, but another order can reverse its sign. r²SCAN has no unique form for spins that can tilt. On 60 random magnets with small cells, in the DFT code but with smearing, older PAW data and coarser k-meshes, the spin–orbit part in its multicollinear form, which we trust less, differed from the projected form's by a median of 21%, and had the other sign for 6. In the projected form, second variation came within 10% of self-consistent runs for 56 of the 58 of those that had both."}, "notes": ["With so heavy an element, second variation can be a third off a self-consistent result.", "The anisotropy is for 0 K, and includes the dipolar energy. We haven't tested the orbital moments against measurements.", "The remaining notes are on the crystal's structure and ground state.", "r²SCAN can give a metal moments that are too large, or that the real one lacks, and can choose the wrong order."], "caution": "The crystal's structure or ground state is in some doubt; see the notes after the results.", "values": {"anisotropy_constant_MJ_per_m3": 0.56, "anisotropy_energy_meV_per_magnetic_atom": 0.21, "easy_axis": "b", "hard_axis": "a", "direction_is_clear_of_the_k_point_error": true, "orbital_moments_μB": {"spins along b": {"V": 0.0}, "spins along c": {"V": -0.01}}}, "structure": {"cell": {"a": 3.996, "c": 3.738}, "sites": [["Ta", "1a", 0, 0, 0], ["V", "1c", 0.5, 0.5, 0], ["Ir", "2e", 0, 0.5, 0.5]], "relaxed_in": "r²SCAN", "starting_structure": "a calculated one from the Alexandria database"}, "ground_state": {"method": "r²SCAN", "program": "dft", "energy_above_hull_meV_per_atom": 17, "magnetic_order": "antiferromagnetic"}, "notes_on_the_results": {"notes": ["In the calculated order, spins are opposed in all of the V–V pairs at 3.74 Å and in half at 4.00 Å. The real crystal's pattern can be another.", "Spin–orbit coupling is added to the collinear state by second variation. In r²SCAN the spin moments within atomic spheres are V ±1.40 μB.", "The easiest direction is b. Spins along c cost 0.210 meV per magnetic atom more, and along a, the hardest, 0.738. The barrier between the first two is K = 0.56 MJ/m³, to within about 0.05 from the k-points and how they are summed. The order has less symmetry than the crystal, and this is for the domain whose spins are reversed by the shortest step along b and kept by that along a.", "In meV per magnetic atom, the energy along c less that along b is made of +0.197 from spin–orbit coupling in second variation with smearing, +0.010 from removing the smearing and +0.003 from the dipolar fields between the atoms (without a sample's shape). Half the change in each element's spin–orbit energy is Ta +0.110, V −0.078, Ir +0.086. That splits what two elements cause together equally between them, and would add up to the first part if second order were exact. Here the shares add up to +0.118, which is far from it, so they are at best a rough guide to which element causes the anisotropy.", "Orbital moments are means over a site's atoms, projected on orthogonalised (Löwdin) atomic orbitals, in second variation, and positive where parallel to the atom's spin.", "The dipolar part is summed over the spin density of the run without spin–orbit coupling. It leaves out each atom's field on itself, taking an atom to be all the points that lie nearest to it. With touching spheres as the atoms, it would be +0.004 meV per magnetic atom, in place of +0.003.", "In its projected form, r²SCAN sees the spin density only along the direction that is being tested, so a tilt of the spins away from that direction has no exchange field.", "The finest k-mesh has 11,907 points. The directions' energies are summed on it by tetrahedra, which have no smearing but converge more slowly with the k-mesh. The density, the spin and orbital moments and the elements' shares have a Gaussian smearing of 0.1 eV. The PAW data and the cutoff, of 627 eV, are the defaults of the DFT code.", "The remaining notes are on the crystal's structure and ground state.", "In its magnetic order, a distortion strains the crystal by up to 0.4%, which is averaged out in the structure that is given."]}, "run_times": {"this_property": ["r²SCAN single point (8 atoms, 441 k-points, spin-polarised): 26 s on 4 vCPUs (Intel Xeon).", "NumPy and SciPy, dipolar sum over the spin density: 3 s on 4 vCPUs (Intel Xeon).", "r²SCAN single point with force-theorem magnetic anisotropy, continued from the converged state, 2 runs (8 atoms, 441 k-points, spin-polarised): 5.3 min (3,528-point k-mesh for the non-self-consistent bands) and 16 min (11,907-point k-mesh for the non-self-consistent bands) on 4 vCPUs (Intel Xeon).", "Together these used 88 vCPU-minutes."]}}